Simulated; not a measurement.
{"material": "amorphous Si₀.₈Sr₀.₂O₁.₃₁N₀.₃₃ on GaN", "family": "amorphous insulators on GaN and silicon carbide", "design": {"channel": "GaN", "host": "Si", "guest": "Sr", "share": 0.2, "nitrogen": 0.2}, "what": "one periodic stack of amorphous Si₀.₈Sr₀.₂O₁.₃₁N₀.₃₃ and GaN(0001), with two interfaces", "formula": "Ga120Sr9H18N136O66Si36", "method": "Quenched from the melt with the learned potential PET-MAD, and partly relaxed in r²SCAN with the channel's inner planes held. The barriers use this stack's line-up, HSE06 edges for the channel, and dielectric-dependent PBE0 edges for the vibrating glass. The channel is two mirrored halves, whose backs are capped with hydrogen and face each other across a gap.", "check_against_measurements": {"summary": "Barriers for holes were compared with 18 photoemission values from three groups, mostly of simple oxides on GaN. A change of insulator within one group's values was 0.63 eV off, against 1.03 eV for predicting no change, but among the metal oxides alone it was hardly better than predicting no change. Barriers for electrons failed the same check (1.6 eV off, no better than no change), and oxynitrides, the interface's own dipole and the other properties are unchecked.", "properties": {"barrier for holes": {"bar": "missed, with an error in a change of 0.63 eV, where 0.5 was allowed and predicting no change gives 1.03", "least_change_taken_as_resolved": "0.65 eV"}}, "failed": {"barrier for electrons": "an error in a change of 1.63 eV, against a bar of 0.50 and 1.60 for predicting no change"}}, "known_limit": "Against 12 measured cases on GaN and SiC, ten of this method's conduction edges were within about 0.8 eV, as often high as low. MgO's was about 3 eV too low, and that of an oxide of Al and Ti 1.5 eV too high. So a change in the barrier for electrons between insulators was no better than predicting none.", "caveats": ["By our own rule, a cell is partly crystallised if its cations' strongest Bragg peak is over half a perfect crystal's. Glassy ones have 0.15 to 0.4 of it, and some lie between.", "The hybrid's gaps of these glasses can miss those of real films by about 2 eV either way. Silica's is 9.9 eV against a measured 8.9 (Afanas'ev and Stesmans, 2000), and MgO's barriers on GaN are 2.3 eV for holes and 0.1 for electrons, against a measured 1.2 and 2.8 (Supardan and colleagues, 2019)."], "against_photoemission": "This very pair wasn't compared. In the check's SiO₂ on GaN, the barrier for holes is within 0.1 eV of the median of 2 series of measurements (whose values span 1.2 eV). Nitrogen moves the valence edge, and this design may miss by another amount.", "quench_ps": 13.8, "partly_crystallised": false, "strongest_bragg_peak_of_the_cations": 0.192, "barriers_ev": {"electrons": 3.299, "holes": 0.52}, "r2scan_gap_at_one_k_point_ev": 0.086, "largest_force_left_ev_angstrom": 0.257, "structure_from_learned_potential": {"lattice_angstrom": [[9.567, 5.524, 0.0], [-9.567, 5.524, 0.0], [0.0, 0.0, 46.991]], "sites_fractional": [["Ga", 0.0101, 0.5093, 0.5958], ["Ga", 0.1875, 0.8426, 0.6001], ["Ga", 0.0062, 0.005, 0.5909], ["Ga", 0.176, 0.343, 0.5958], ["Ga", 0.3424, 0.6708, 0.5957], ["Ga", 0.3439, 0.1696, 0.5995], ["Ga", 0.5053, 0.5013, 0.596], ["Ga", 0.6763, 0.84, 0.5969], ["Ga", 0.5196, 0.0093, 0.5977], ["Ga", 0.6793, 0.3408, 0.5973], ["Ga", 0.8429, 0.6672, 0.5983], ["Ga", 0.8514, 0.1826, 0.5961], ["N", 0.1776, 0.6763, 0.5838], ["N", 0.349, 0.0075, 0.5843], ["N", 0.1756, 0.1732, 0.5849], ["N", 0.3404, 0.5034, 0.5819], ["N", 0.5094, 0.8379, 0.5834], ["N", 0.5069, 0.3346, 0.5844], ["N", 0.6763, 0.6715, 0.585], ["N", 0.8412, 0.0066, 0.5821], ["N", 0.6809, 0.1759, 0.5829], ["N", 0.8427, 0.5072, 0.5818], ["N", 0.0128, 0.8388, 0.5862], ["N", 0.014, 0.3452, 0.5822], ["Ga", 0.1679, 0.6682, 0.542], ["Ga", 0.3357, 0.0009, 0.5426], ["Ga", 0.1698, 0.1692, 0.5415], ["Ga", 0.3342, 0.5007, 0.541], ["Ga", 0.501, 0.8343, 0.5418], ["Ga", 0.5011, 0.3329, 0.5423], ["Ga", 0.6681, 0.6674, 0.5423], ["Ga", 0.8326, 0.0007, 0.5407], ["Ga", 0.6679, 0.168, 0.5418], ["Ga", 0.8338, 0.5002, 0.5413], ["Ga", 0.0016, 0.8317, 0.542], ["Ga", 0.0012, 0.3348, 0.5411], ["N", 0.0, 0.5, 0.5282], ["N", 0.1667, 0.8333, 0.5282], ["N", 0.0, 0.0, 0.5282], ["N", 0.1667, 0.3333, 0.5282], ["N", 0.3333, 0.6667, 0.5282], ["N", 0.3333, 0.1667, 0.5282], ["N", 0.5, 0.5, 0.5282], ["N", 0.6667, 0.8333, 0.5282], ["N", 0.5, 0.0, 0.5282], ["N", 0.6667, 0.3333, 0.5282], ["N", 0.8333, 0.6667, 0.5282], ["N", 0.8333, 0.1667, 0.5282], ["Ga", 0.0, 0.5, 0.4865], ["Ga", 0.1667, 0.8333, 0.4865], ["Ga", 0.0, 0.0, 0.4865], ["Ga", 0.1667, 0.3333, 0.4865], ["Ga", 0.3333, 0.6667, 0.4865], ["Ga", 0.3333, 0.1667, 0.4865], ["Ga", 0.5, 0.5, 0.4865], ["Ga", 0.6667, 0.8333, 0.4865], ["Ga", 0.5, 0.0, 0.4865], ["Ga", 0.6667, 0.3333, 0.4865], ["Ga", 0.8333, 0.6667, 0.4865], ["Ga", 0.8333, 0.1667, 0.4865], ["N", 0.1667, 0.6667, 0.4729], ["N", 0.3333, 1.0, 0.4729], ["N", 0.1667, 0.1667, 0.4729], ["N", 0.3333, 0.5, 0.4729], ["N", 0.5, 0.8333, 0.4729], ["N", 0.5, 0.3333, 0.4729], ["N", 0.6667, 0.6667, 0.4729], ["N", 0.8333, 1.0, 0.4729], ["N", 0.6667, 0.1667, 0.4729], ["N", 0.8333, 0.5, 0.4729], ["N", 0.0, 0.8333, 0.4729], ["N", 1.0, 0.3333, 0.4729], ["Ga", 0.1667, 0.6667, 0.4313], ["Ga", 0.3333, 1.0, 0.4313], ["Ga", 0.1667, 0.1667, 0.4313], ["Ga", 0.3333, 0.5, 0.4313], ["Ga", 0.5, 0.8333, 0.4313], ["Ga", 0.5, 0.3333, 0.4313], ["Ga", 0.6667, 0.6667, 0.4313], ["Ga", 0.8333, 1.0, 0.4313], ["Ga", 0.6667, 0.1667, 0.4313], ["Ga", 0.8333, 0.5, 0.4313], ["Ga", 0.0, 0.8333, 0.4313], ["Ga", 1.0, 0.3333, 0.4313], ["N", 0.0, 0.5, 0.4177], ["N", 0.1667, 0.8333, 0.4177], ["N", 0.0, 0.0, 0.4177], ["N", 0.1667, 0.3333, 0.4177], ["N", 0.3333, 0.6667, 0.4177], ["N", 0.3333, 0.1667, 0.4177], ["N", 0.5, 0.5, 0.4177], ["N", 0.6667, 0.8333, 0.4177], ["N", 0.5, 0.0, 0.4177], ["N", 0.6667, 0.3333, 0.4177], ["N", 0.8333, 0.6667, 0.4177], ["N", 0.8333, 0.1667, 0.4177], ["Ga", 0.0, 0.5, 0.376], ["Ga", 0.1667, 0.8333, 0.376], ["Ga", 0.0, 0.0, 0.376], ["Ga", 0.1667, 0.3333, 0.376], ["Ga", 0.3333, 0.6667, 0.376], ["Ga", 0.3333, 0.1667, 0.376], ["Ga", 0.5, 0.5, 0.376], ["Ga", 0.6667, 0.8333, 0.376], ["Ga", 0.5, 0.0, 0.376], ["Ga", 0.6667, 0.3333, 0.376], ["Ga", 0.8333, 0.6667, 0.376], ["Ga", 0.8333, 0.1667, 0.376], ["N", 0.1667, 0.6667, 0.3624], ["N", 0.3333, 1.0, 0.3624], ["N", 0.1667, 0.1667, 0.3624], ["N", 0.3333, 0.5, 0.3624], ["N", 0.5, 0.8333, 0.3624], ["N", 0.5, 0.3333, 0.3624], ["N", 0.6667, 0.6667, 0.3624], ["N", 0.8333, 1.0, 0.3624], ["N", 0.6667, 0.1667, 0.3624], ["N", 0.8333, 0.5, 0.3624], ["N", 0.0, 0.8333, 0.3624], ["N", 1.0, 0.3333, 0.3624], ["H", 0.3333, 1.0, 0.3407], ["H", 0.1667, 0.1667, 0.3407], ["H", 0.3333, 0.5, 0.3407], ["H", 0.5, 0.8333, 0.3407], ["H", 0.6667, 0.6667, 0.3407], ["H", 0.6667, 0.1667, 0.3407], ["H", 0.8333, 0.5, 0.3407], ["H", 0.0, 0.8333, 0.3407], ["H", 1.0, 0.3333, 0.3407], ["Ga", 0.9927, 0.484, 0.0021], ["Ga", 0.1544, 0.8201, 0.006], ["Ga", 0.9858, 0.9804, 0.9969], ["Ga", 0.1552, 0.3199, 0.0021], ["Ga", 0.3287, 0.6579, 0.9977], ["Ga", 0.3242, 0.1605, 0.0026], ["Ga", 0.4946, 0.4944, 0.0007], ["Ga", 0.6687, 0.8237, 0.0], ["Ga", 0.4889, 0.9964, 0.9988], ["Ga", 0.6739, 0.3489, 0.9988], ["Ga", 0.8134, 0.6374, 0.9998], ["Ga", 0.8151, 0.1524, 0.9989], ["N", 0.164, 0.6574, 0.0131], ["N", 0.3209, 0.992, 0.0153], ["N", 0.1542, 0.1532, 0.0131], ["N", 0.3221, 0.49, 0.0131], ["N", 0.4977, 0.829, 0.0103], ["N", 0.4935, 0.3263, 0.0128], ["N", 0.6585, 0.6559, 0.0153], ["N", 0.8305, 0.9949, 0.0132], ["N", 0.6553, 0.1668, 0.0118], ["N", 0.8394, 0.4931, 0.0185], ["N", 0.9844, 0.8171, 0.0128], ["N", 0.9892, 0.3154, 0.0141], ["Ga", 0.1663, 0.664, 0.0557], ["Ga", 0.3332, 1.0, 0.0565], ["Ga", 0.1644, 0.1645, 0.0554], ["Ga", 0.3324, 0.4991, 0.0551], ["Ga", 0.5002, 0.8328, 0.0541], ["Ga", 0.5008, 0.3334, 0.0551], ["Ga", 0.6663, 0.6655, 0.0558], ["Ga", 0.8337, 0.0001, 0.0548], ["Ga", 0.6658, 0.1682, 0.0543], ["Ga", 0.834, 0.4997, 0.0575], ["Ga", 0.996, 0.8314, 0.0552], ["Ga", 0.9979, 0.3307, 0.0557], ["N", 0.0, 0.5, 0.0689], ["N", 0.1667, 0.8333, 0.0689], ["N", 0.0, 0.0, 0.0689], ["N", 0.1667, 0.3333, 0.0689], ["N", 0.3333, 0.6667, 0.0689], ["N", 0.3333, 0.1667, 0.0689], ["N", 0.5, 0.5, 0.0689], ["N", 0.6667, 0.8333, 0.0689], ["N", 0.5, 0.0, 0.0689], ["N", 0.6667, 0.3333, 0.0689], ["N", 0.8333, 0.6667, 0.0689], ["N", 0.8333, 0.1667, 0.0689], ["Ga", 0.0, 0.5, 0.1105], ["Ga", 0.1667, 0.8333, 0.1105], ["Ga", 0.0, 0.0, 0.1105], ["Ga", 0.1667, 0.3333, 0.1105], ["Ga", 0.3333, 0.6667, 0.1105], ["Ga", 0.3333, 0.1667, 0.1105], ["Ga", 0.5, 0.5, 0.1105], ["Ga", 0.6667, 0.8333, 0.1105], ["Ga", 0.5, 0.0, 0.1105], ["Ga", 0.6667, 0.3333, 0.1105], ["Ga", 0.8333, 0.6667, 0.1105], ["Ga", 0.8333, 0.1667, 0.1105], ["N", 0.1667, 0.6667, 0.1242], ["N", 0.3333, 1.0, 0.1242], ["N", 0.1667, 0.1667, 0.1242], ["N", 0.3333, 0.5, 0.1242], ["N", 0.5, 0.8333, 0.1242], ["N", 0.5, 0.3333, 0.1242], ["N", 0.6667, 0.6667, 0.1242], ["N", 0.8333, 1.0, 0.1242], ["N", 0.6667, 0.1667, 0.1242], ["N", 0.8333, 0.5, 0.1242], ["N", 0.0, 0.8333, 0.1242], ["N", 1.0, 0.3333, 0.1242], ["Ga", 0.1667, 0.6667, 0.1658], ["Ga", 0.3333, 1.0, 0.1658], ["Ga", 0.1667, 0.1667, 0.1658], ["Ga", 0.3333, 0.5, 0.1658], ["Ga", 0.5, 0.8333, 0.1658], ["Ga", 0.5, 0.3333, 0.1658], ["Ga", 0.6667, 0.6667, 0.1658], ["Ga", 0.8333, 1.0, 0.1658], ["Ga", 0.6667, 0.1667, 0.1658], ["Ga", 0.8333, 0.5, 0.1658], ["Ga", 0.0, 0.8333, 0.1658], ["Ga", 1.0, 0.3333, 0.1658], ["N", 0.0, 0.5, 0.1794], ["N", 0.1667, 0.8333, 0.1794], ["N", 0.0, 0.0, 0.1794], ["N", 0.1667, 0.3333, 0.1794], ["N", 0.3333, 0.6667, 0.1794], ["N", 0.3333, 0.1667, 0.1794], ["N", 0.5, 0.5, 0.1794], ["N", 0.6667, 0.8333, 0.1794], ["N", 0.5, 0.0, 0.1794], ["N", 0.6667, 0.3333, 0.1794], ["N", 0.8333, 0.6667, 0.1794], ["N", 0.8333, 0.1667, 0.1794], ["Ga", 0.0, 0.5, 0.2211], ["Ga", 0.1667, 0.8333, 0.2211], ["Ga", 0.0, 0.0, 0.2211], ["Ga", 0.1667, 0.3333, 0.2211], ["Ga", 0.3333, 0.6667, 0.2211], ["Ga", 0.3333, 0.1667, 0.2211], ["Ga", 0.5, 0.5, 0.2211], ["Ga", 0.6667, 0.8333, 0.2211], ["Ga", 0.5, 0.0, 0.2211], ["Ga", 0.6667, 0.3333, 0.2211], ["Ga", 0.8333, 0.6667, 0.2211], ["Ga", 0.8333, 0.1667, 0.2211], ["N", 0.1667, 0.6667, 0.2347], ["N", 0.3333, 1.0, 0.2347], ["N", 0.1667, 0.1667, 0.2347], ["N", 0.3333, 0.5, 0.2347], ["N", 0.5, 0.8333, 0.2347], ["N", 0.5, 0.3333, 0.2347], ["N", 0.6667, 0.6667, 0.2347], ["N", 0.8333, 1.0, 0.2347], ["N", 0.6667, 0.1667, 0.2347], ["N", 0.8333, 0.5, 0.2347], ["N", 0.0, 0.8333, 0.2347], ["N", 1.0, 0.3333, 0.2347], ["H", 0.3333, 1.0, 0.2564], ["H", 0.1667, 0.1667, 0.2564], ["H", 0.3333, 0.5, 0.2564], ["H", 0.5, 0.8333, 0.2564], ["H", 0.6667, 0.6667, 0.2564], ["H", 0.6667, 0.1667, 0.2564], ["H", 0.8333, 0.5, 0.2564], ["H", 0.0, 0.8333, 0.2564], ["H", 1.0, 0.3333, 0.2564], ["O", 0.067, 0.9681, 0.7897], ["N", 0.3012, 0.2333, 0.7827], ["O", 0.6083, 0.2901, 0.6893], ["O", 0.815, 0.046, 0.7323], ["Si", 0.2666, 0.0039, 0.6572], ["O", 0.1246, 0.7644, 0.8765], ["N", 0.5671, 0.2582, 0.8745], ["O", 0.0425, 0.3072, 0.7928], ["Si", 0.1929, 0.1058, 0.8068], ["O", 0.5541, 0.1028, 0.7293], ["O", 0.1024, 0.2683, 0.958], ["O", 0.3004, 0.0546, 0.8217], ["O", 0.1604, 0.1607, 0.91], ["O", 0.9987, 0.5103, 0.6345], ["Si", 0.5265, 0.1287, 0.8957], ["Sr", 0.048, 0.2565, 0.7409], ["Sr", 0.9512, 0.4726, 0.7872], ["Si", 0.3478, 0.5123, 0.6489], ["Si", 0.7176, 0.1831, 0.8144], ["Si", 0.019, 0.8324, 0.9385], ["Si", 0.4862, 0.3331, 0.7935], ["O", 0.0385, 0.7943, 0.8289], ["Si", 0.7291, 0.032, 0.6462], ["O", 0.3966, 0.2188, 0.7228], ["Si", 0.3529, 0.1578, 0.7551], ["O", 0.3026, 0.7617, 0.743], ["O", 0.7376, 0.0861, 0.9623], ["N", 0.8645, 0.7593, 0.917], ["Sr", 0.3772, 0.3428, 0.8763], ["O", 0.5792, 0.4867, 0.7785], ["Sr", 0.686, 0.6782, 0.6675], ["O", 0.4982, 0.5887, 0.8611], ["O", 0.3094, 0.7307, 0.907], ["Si", 0.2671, 0.855, 0.7635], ["N", 0.0296, 0.4933, 0.7337], ["Si", 0.7612, 0.951, 0.7049], ["O", 0.0665, 0.1523, 0.6697], ["O", 0.3672, 0.5211, 0.9155], ["O", 0.598, 0.7315, 0.9238], ["Si", 0.8768, 0.5228, 0.9505], ["O", 0.4764, 0.5129, 0.9631], ["O", 0.687, 0.5458, 0.7082], ["Si", 0.2087, 0.5961, 0.7293], ["O", 0.397, 0.9692, 0.8859], ["O", 0.8014, 0.9749, 0.9183], ["Si", 0.7635, 0.8257, 0.9327], ["O", 0.3936, 0.9168, 0.7869], ["O", 0.4006, 0.9756, 0.9639], ["N", 0.7296, 0.5464, 0.8652], ["O", 0.4698, 0.4901, 0.6343], ["N", 0.1923, 0.9056, 0.9253], ["N", 0.0223, 0.9749, 0.956], ["Si", 0.6462, 0.2211, 0.7555], ["Si", 0.6606, 0.6511, 0.8529], ["O", 0.6845, 0.6735, 0.8192], ["Si", 0.253, 0.8399, 0.8987], ["O", 0.8782, 0.9137, 0.6916], ["O", 0.4544, 0.1572, 0.9235], ["O", 0.2844, 0.1486, 0.9602], ["Si", 0.1327, 0.7255, 0.8422], ["Si", 0.0216, 0.4915, 0.6964], ["O", 0.8609, 0.6875, 0.7834], ["O", 0.1233, 0.4704, 0.9188], ["N", 0.5099, 0.2196, 0.7733], ["N", 0.9546, 0.4298, 0.9627], ["Si", 0.0187, 0.3536, 0.9407], ["Sr", 0.4991, 0.5592, 0.729], ["O", 0.7399, 0.3683, 0.7378], ["O", 0.7123, 0.8793, 0.6359], ["Si", 0.8569, 0.4986, 0.6474], ["O", 0.2456, 0.871, 0.6384], ["Si", 0.0284, 0.2629, 0.6568], ["N", 0.73, 0.175, 0.7787], ["Si", 0.5152, 0.5642, 0.9315], ["Si", 0.9967, 0.1983, 0.8172], ["O", 0.2659, 0.989, 0.751], ["Si", 0.1359, 0.1404, 0.9431], ["Si", 0.6952, 0.6515, 0.786], ["O", 0.08, 0.575, 0.8316], ["O", 0.7152, 0.3665, 0.6353], ["Sr", 0.4153, 0.8121, 0.6743], ["O", 0.7531, 0.809, 0.9669], ["O", 0.1817, 0.3734, 0.6382], ["O", 0.9983, 0.6971, 0.9574], ["O", 0.6371, 0.0776, 0.9077], ["N", 0.7355, 0.4937, 0.9695], ["O", 0.6017, 0.5043, 0.9147], ["O", 0.3875, 0.0323, 0.6825], ["Si", 0.0135, 0.8043, 0.7947], ["O", 0.3052, 0.8311, 0.8372], ["O", 0.1165, 0.7579, 0.7789], ["Si", 0.0499, 0.031, 0.6922], ["O", 0.7455, 0.8073, 0.8663], ["O", 0.3177, 0.141, 0.6379], ["O", 0.3502, 0.6482, 0.6343], ["O", 0.8487, 0.5085, 0.916], ["O", 0.2772, 0.5125, 0.7426], ["O", 0.3, 0.6379, 0.9592], ["Si", 0.7627, 0.094, 0.9285], ["Si", 0.7627, 0.577, 0.9012], ["N", 0.7561, 0.3406, 0.8265], ["N", 0.1896, 0.6282, 0.6939], ["Sr", 0.6062, 0.918, 0.759], ["O", 0.6122, 0.8066, 0.708], ["O", 0.3933, 0.548, 0.681], ["N", 0.8751, 0.4901, 0.684], ["O", 0.9031, 0.2368, 0.9204], ["O", 0.8369, 0.1355, 0.8283], ["O", 0.5163, 0.3576, 0.8278], ["O", 0.5594, 0.0512, 0.8279], ["Si", 0.7304, 0.4299, 0.7057], ["O", 0.6566, 0.7404, 0.7663], ["Si", 0.2773, 0.5946, 0.9266], ["Si", 0.3349, 0.0433, 0.9435], ["Si", 0.3939, 0.9754, 0.819], ["O", 0.5829, 0.0196, 0.635], ["O", 0.8479, 0.6401, 0.6376], ["Sr", 0.9874, 0.9523, 0.8716], ["Sr", 0.5376, 0.8245, 0.8744], ["Si", 0.6569, 0.3708, 0.8486], ["O", 0.0153, 0.3461, 0.6839], ["Si", 0.4839, 0.1582, 0.7044], ["N", 0.8834, 0.175, 0.6354], ["N", 0.1025, 0.1461, 0.8314], ["O", 0.1263, 0.958, 0.6754], ["O", 0.724, 0.035, 0.6803], ["O", 0.1058, 0.0926, 0.7225]]}, "structure_after_r2scan": {"lattice_angstrom": [[9.567, 5.524, 0.0], [-9.567, 5.524, 0.0], [0.0, 0.0, 46.991]], "sites_fractional": [["Ga", 0.0058, 0.5067, 0.5961], ["Ga", 0.1826, 0.8403, 0.6006], ["Ga", 0.0032, 0.0036, 0.5917], ["Ga", 0.1714, 0.3404, 0.596], ["Ga", 0.3392, 0.668, 0.5964], ["Ga", 0.3384, 0.1668, 0.5997], ["Ga", 0.5001, 0.498, 0.596], ["Ga", 0.6727, 0.8386, 0.5971], ["Ga", 0.5139, 0.0064, 0.5975], ["Ga", 0.6754, 0.338, 0.5974], ["Ga", 0.8383, 0.6638, 0.5988], ["Ga", 0.8458, 0.18, 0.596], ["N", 0.1747, 0.6744, 0.5841], ["N", 0.3442, 0.005, 0.5843], ["N", 0.1721, 0.1717, 0.5845], ["N", 0.3359, 0.5011, 0.5817], ["N", 0.5053, 0.8351, 0.5833], ["N", 0.503, 0.3316, 0.5843], ["N", 0.6724, 0.6692, 0.5851], ["N", 0.8385, 0.0048, 0.5821], ["N", 0.676, 0.1732, 0.5826], ["N", 0.8392, 0.5051, 0.5818], ["N", 0.0086, 0.8365, 0.5862], ["N", 0.0098, 0.3428, 0.5821], ["Ga", 0.1678, 0.668, 0.5424], ["Ga", 0.3352, 0.0007, 0.5428], ["Ga", 0.1692, 0.169, 0.5417], ["Ga", 0.3335, 0.5005, 0.5411], ["Ga", 0.5004, 0.8338, 0.542], ["Ga", 0.5006, 0.3324, 0.5426], ["Ga", 0.6678, 0.6671, 0.5427], ["Ga", 0.8326, 0.0005, 0.541], ["Ga", 0.6673, 0.1677, 0.5418], ["Ga", 0.8335, 0.5001, 0.5415], ["Ga", 0.0012, 0.8315, 0.5425], ["Ga", 0.001, 0.3348, 0.5413], ["N", 0.0, 0.5, 0.5282], ["N", 0.1667, 0.8333, 0.5282], ["N", 0.0, 0.0, 0.5282], ["N", 0.1667, 0.3333, 0.5282], ["N", 0.3333, 0.6667, 0.5282], ["N", 0.3333, 0.1667, 0.5282], ["N", 0.5, 0.5, 0.5282], ["N", 0.6667, 0.8333, 0.5282], ["N", 0.5, 0.0, 0.5282], ["N", 0.6667, 0.3333, 0.5282], ["N", 0.8333, 0.6667, 0.5282], ["N", 0.8333, 0.1667, 0.5282], ["Ga", 0.0, 0.5, 0.4865], ["Ga", 0.1667, 0.8333, 0.4865], ["Ga", 0.0, 0.0, 0.4865], ["Ga", 0.1667, 0.3333, 0.4865], ["Ga", 0.3333, 0.6667, 0.4865], ["Ga", 0.3333, 0.1667, 0.4865], ["Ga", 0.5, 0.5, 0.4865], ["Ga", 0.6667, 0.8333, 0.4865], ["Ga", 0.5, 0.0, 0.4865], ["Ga", 0.6667, 0.3333, 0.4865], ["Ga", 0.8333, 0.6667, 0.4865], ["Ga", 0.8333, 0.1667, 0.4865], ["N", 0.1667, 0.6667, 0.4729], ["N", 0.3333, 1.0, 0.4729], ["N", 0.1667, 0.1667, 0.4729], ["N", 0.3333, 0.5, 0.4729], ["N", 0.5, 0.8333, 0.4729], ["N", 0.5, 0.3333, 0.4729], ["N", 0.6667, 0.6667, 0.4729], ["N", 0.8333, 1.0, 0.4729], ["N", 0.6667, 0.1667, 0.4729], ["N", 0.8333, 0.5, 0.4729], ["N", 0.0, 0.8333, 0.4729], ["N", 1.0, 0.3333, 0.4729], ["Ga", 0.1667, 0.6667, 0.4313], ["Ga", 0.3333, 1.0, 0.4313], ["Ga", 0.1667, 0.1667, 0.4313], ["Ga", 0.3333, 0.5, 0.4313], ["Ga", 0.5, 0.8333, 0.4313], ["Ga", 0.5, 0.3333, 0.4313], ["Ga", 0.6667, 0.6667, 0.4313], ["Ga", 0.8333, 1.0, 0.4313], ["Ga", 0.6667, 0.1667, 0.4313], ["Ga", 0.8333, 0.5, 0.4313], ["Ga", 0.0, 0.8333, 0.4313], ["Ga", 1.0, 0.3333, 0.4313], ["N", 0.0, 0.5, 0.4177], ["N", 0.1667, 0.8333, 0.4177], ["N", 0.0, 0.0, 0.4177], ["N", 0.1667, 0.3333, 0.4177], ["N", 0.3333, 0.6667, 0.4177], ["N", 0.3333, 0.1667, 0.4177], ["N", 0.5, 0.5, 0.4177], ["N", 0.6667, 0.8333, 0.4177], ["N", 0.5, 0.0, 0.4177], ["N", 0.6667, 0.3333, 0.4177], ["N", 0.8333, 0.6667, 0.4177], ["N", 0.8333, 0.1667, 0.4177], ["Ga", 0.0, 0.5, 0.376], ["Ga", 0.1667, 0.8333, 0.376], ["Ga", 0.0, 0.0, 0.376], ["Ga", 0.1667, 0.3333, 0.376], ["Ga", 0.3333, 0.6667, 0.376], ["Ga", 0.3333, 0.1667, 0.376], ["Ga", 0.5, 0.5, 0.376], ["Ga", 0.6667, 0.8333, 0.376], ["Ga", 0.5, 0.0, 0.376], ["Ga", 0.6667, 0.3333, 0.376], ["Ga", 0.8333, 0.6667, 0.376], ["Ga", 0.8333, 0.1667, 0.376], ["N", 0.1667, 0.6667, 0.3624], ["N", 0.3333, 1.0, 0.3624], ["N", 0.1667, 0.1667, 0.3624], ["N", 0.3333, 0.5, 0.3624], ["N", 0.5, 0.8333, 0.3624], ["N", 0.5, 0.3333, 0.3624], ["N", 0.6667, 0.6667, 0.3624], ["N", 0.8333, 1.0, 0.3624], ["N", 0.6667, 0.1667, 0.3624], ["N", 0.8333, 0.5, 0.3624], ["N", 0.0, 0.8333, 0.3624], ["N", 1.0, 0.3333, 0.3624], ["H", 0.3333, 1.0, 0.3407], ["H", 0.1667, 0.1667, 0.3407], ["H", 0.3333, 0.5, 0.3407], ["H", 0.5, 0.8333, 0.3407], ["H", 0.6667, 0.6667, 0.3407], ["H", 0.6667, 0.1667, 0.3407], ["H", 0.8333, 0.5, 0.3407], ["H", 0.0, 0.8333, 0.3407], ["H", 1.0, 0.3333, 0.3407], ["Ga", 0.9927, 0.4881, 0.0015], ["Ga", 0.1539, 0.8226, 0.0052], ["Ga", 0.9861, 0.9854, 0.9968], ["Ga", 0.1553, 0.3242, 0.0017], ["Ga", 0.3292, 0.662, 0.9976], ["Ga", 0.3241, 0.1641, 0.0025], ["Ga", 0.4956, 0.4992, 0.0001], ["Ga", 0.669, 0.8276, 0.9996], ["Ga", 0.4893, 0.0007, 0.9987], ["Ga", 0.6742, 0.3529, 0.9982], ["Ga", 0.8141, 0.6416, 0.9996], ["Ga", 0.8156, 0.1565, 0.9988], ["N", 0.1639, 0.6605, 0.0132], ["N", 0.3201, 0.9948, 0.015], ["N", 0.1545, 0.1577, 0.0132], ["N", 0.3228, 0.4936, 0.0129], ["N", 0.4982, 0.8329, 0.0104], ["N", 0.4941, 0.3306, 0.0126], ["N", 0.6595, 0.6602, 0.0152], ["N", 0.8302, 0.9988, 0.0132], ["N", 0.6558, 0.1703, 0.0119], ["N", 0.8395, 0.4964, 0.0182], ["N", 0.9848, 0.8212, 0.0126], ["N", 0.9892, 0.3195, 0.0138], ["Ga", 0.1662, 0.6645, 0.0555], ["Ga", 0.3328, 1.0, 0.0563], ["Ga", 0.1641, 0.1651, 0.0553], ["Ga", 0.3324, 0.4995, 0.0549], ["Ga", 0.5004, 0.8334, 0.0539], ["Ga", 0.5009, 0.334, 0.0549], ["Ga", 0.6664, 0.6661, 0.0557], ["Ga", 0.8336, 0.0006, 0.0547], ["Ga", 0.6658, 0.1687, 0.0542], ["Ga", 0.834, 0.4999, 0.0573], ["Ga", 0.996, 0.8318, 0.055], ["Ga", 0.9978, 0.3312, 0.0554], ["N", 0.0, 0.5, 0.0689], ["N", 0.1667, 0.8333, 0.0689], ["N", 0.0, 0.0, 0.0689], ["N", 0.1667, 0.3333, 0.0689], ["N", 0.3333, 0.6667, 0.0689], ["N", 0.3333, 0.1667, 0.0689], ["N", 0.5, 0.5, 0.0689], ["N", 0.6667, 0.8333, 0.0689], ["N", 0.5, 0.0, 0.0689], ["N", 0.6667, 0.3333, 0.0689], ["N", 0.8333, 0.6667, 0.0689], ["N", 0.8333, 0.1667, 0.0689], ["Ga", 0.0, 0.5, 0.1105], ["Ga", 0.1667, 0.8333, 0.1105], ["Ga", 0.0, 0.0, 0.1105], ["Ga", 0.1667, 0.3333, 0.1105], ["Ga", 0.3333, 0.6667, 0.1105], ["Ga", 0.3333, 0.1667, 0.1105], ["Ga", 0.5, 0.5, 0.1105], ["Ga", 0.6667, 0.8333, 0.1105], ["Ga", 0.5, 0.0, 0.1105], ["Ga", 0.6667, 0.3333, 0.1105], ["Ga", 0.8333, 0.6667, 0.1105], ["Ga", 0.8333, 0.1667, 0.1105], ["N", 0.1667, 0.6667, 0.1242], ["N", 0.3333, 1.0, 0.1242], ["N", 0.1667, 0.1667, 0.1242], ["N", 0.3333, 0.5, 0.1242], ["N", 0.5, 0.8333, 0.1242], ["N", 0.5, 0.3333, 0.1242], ["N", 0.6667, 0.6667, 0.1242], ["N", 0.8333, 1.0, 0.1242], ["N", 0.6667, 0.1667, 0.1242], ["N", 0.8333, 0.5, 0.1242], ["N", 0.0, 0.8333, 0.1242], ["N", 1.0, 0.3333, 0.1242], ["Ga", 0.1667, 0.6667, 0.1658], ["Ga", 0.3333, 1.0, 0.1658], ["Ga", 0.1667, 0.1667, 0.1658], ["Ga", 0.3333, 0.5, 0.1658], ["Ga", 0.5, 0.8333, 0.1658], ["Ga", 0.5, 0.3333, 0.1658], ["Ga", 0.6667, 0.6667, 0.1658], ["Ga", 0.8333, 1.0, 0.1658], ["Ga", 0.6667, 0.1667, 0.1658], ["Ga", 0.8333, 0.5, 0.1658], ["Ga", 0.0, 0.8333, 0.1658], ["Ga", 1.0, 0.3333, 0.1658], ["N", 0.0, 0.5, 0.1794], ["N", 0.1667, 0.8333, 0.1794], ["N", 0.0, 0.0, 0.1794], ["N", 0.1667, 0.3333, 0.1794], ["N", 0.3333, 0.6667, 0.1794], ["N", 0.3333, 0.1667, 0.1794], ["N", 0.5, 0.5, 0.1794], ["N", 0.6667, 0.8333, 0.1794], ["N", 0.5, 0.0, 0.1794], ["N", 0.6667, 0.3333, 0.1794], ["N", 0.8333, 0.6667, 0.1794], ["N", 0.8333, 0.1667, 0.1794], ["Ga", 0.0, 0.5, 0.2211], ["Ga", 0.1667, 0.8333, 0.2211], ["Ga", 0.0, 0.0, 0.2211], ["Ga", 0.1667, 0.3333, 0.2211], ["Ga", 0.3333, 0.6667, 0.2211], ["Ga", 0.3333, 0.1667, 0.2211], ["Ga", 0.5, 0.5, 0.2211], ["Ga", 0.6667, 0.8333, 0.2211], ["Ga", 0.5, 0.0, 0.2211], ["Ga", 0.6667, 0.3333, 0.2211], ["Ga", 0.8333, 0.6667, 0.2211], ["Ga", 0.8333, 0.1667, 0.2211], ["N", 0.1667, 0.6667, 0.2347], ["N", 0.3333, 1.0, 0.2347], ["N", 0.1667, 0.1667, 0.2347], ["N", 0.3333, 0.5, 0.2347], ["N", 0.5, 0.8333, 0.2347], ["N", 0.5, 0.3333, 0.2347], ["N", 0.6667, 0.6667, 0.2347], ["N", 0.8333, 1.0, 0.2347], ["N", 0.6667, 0.1667, 0.2347], ["N", 0.8333, 0.5, 0.2347], ["N", 0.0, 0.8333, 0.2347], ["N", 1.0, 0.3333, 0.2347], ["H", 0.3333, 1.0, 0.2564], ["H", 0.1667, 0.1667, 0.2564], ["H", 0.3333, 0.5, 0.2564], ["H", 0.5, 0.8333, 0.2564], ["H", 0.6667, 0.6667, 0.2564], ["H", 0.6667, 0.1667, 0.2564], ["H", 0.8333, 0.5, 0.2564], ["H", 0.0, 0.8333, 0.2564], ["H", 1.0, 0.3333, 0.2564], ["O", 0.0557, 0.9838, 0.7923], ["N", 0.2976, 0.2478, 0.7839], ["O", 0.596, 0.2851, 0.6894], ["O", 0.7785, 0.0253, 0.733], ["Si", 0.2509, 0.0005, 0.6581], ["O", 0.1244, 0.7778, 0.8782], ["N", 0.5696, 0.2738, 0.8747], ["O", 0.0327, 0.3148, 0.794], ["Si", 0.1873, 0.1226, 0.8083], ["O", 0.5334, 0.0985, 0.7304], ["O", 0.1055, 0.28, 0.9577], ["O", 0.2929, 0.0671, 0.8226], ["O", 0.1644, 0.1735, 0.9102], ["O", 0.9914, 0.5066, 0.6344], ["Si", 0.5293, 0.1453, 0.8959], ["Sr", 0.9957, 0.2367, 0.7429], ["Sr", 0.949, 0.4861, 0.7875], ["Si", 0.3375, 0.5019, 0.6493], ["Si", 0.7082, 0.1872, 0.814], ["Si", 0.0216, 0.845, 0.9382], ["Si", 0.4825, 0.3414, 0.7944], ["O", 0.0333, 0.8111, 0.8315], ["Si", 0.717, 0.0294, 0.6463], ["O", 0.3872, 0.2263, 0.7235], ["Si", 0.3452, 0.1701, 0.7564], ["O", 0.2723, 0.7817, 0.7403], ["O", 0.7452, 0.1029, 0.9617], ["N", 0.868, 0.7742, 0.9164], ["Sr", 0.3749, 0.359, 0.8758], ["O", 0.58, 0.4918, 0.7789], ["Sr", 0.6713, 0.6694, 0.6681], ["O", 0.5, 0.6077, 0.8645], ["O", 0.3141, 0.7449, 0.907], ["Si", 0.2456, 0.8679, 0.7638], ["N", 0.0249, 0.4841, 0.7347], ["Si", 0.738, 0.9376, 0.7047], ["O", 0.0448, 0.1359, 0.6657], ["O", 0.3701, 0.5336, 0.9162], ["O", 0.602, 0.7477, 0.9231], ["Si", 0.8788, 0.5334, 0.9498], ["O", 0.4863, 0.5346, 0.9631], ["O", 0.6793, 0.5409, 0.7078], ["Si", 0.1991, 0.6082, 0.7296], ["O", 0.3993, 0.9845, 0.8864], ["O", 0.8056, 0.9902, 0.9179], ["Si", 0.7671, 0.8404, 0.9321], ["O", 0.3745, 0.9252, 0.7867], ["O", 0.4118, 0.9951, 0.9636], ["N", 0.7296, 0.5618, 0.8641], ["O", 0.4572, 0.4789, 0.6336], ["N", 0.1972, 0.9196, 0.9261], ["N", 0.025, 0.9865, 0.956], ["Si", 0.6339, 0.2171, 0.756], ["Si", 0.6573, 0.6661, 0.8529], ["O", 0.6472, 0.6777, 0.8189], ["Si", 0.2567, 0.854, 0.8994], ["O", 0.8607, 0.9077, 0.6917], ["O", 0.4574, 0.1739, 0.9237], ["O", 0.287, 0.1612, 0.9605], ["Si", 0.1257, 0.7381, 0.8437], ["Si", 0.017, 0.4871, 0.6977], ["O", 0.8478, 0.7037, 0.7875], ["O", 0.128, 0.4839, 0.9183], ["N", 0.5023, 0.2257, 0.7739], ["N", 0.9591, 0.4425, 0.9619], ["Si", 0.0235, 0.3666, 0.94], ["Sr", 0.4797, 0.5391, 0.7292], ["O", 0.7295, 0.3608, 0.7376], ["O", 0.7053, 0.8789, 0.6356], ["Si", 0.8502, 0.493, 0.6482], ["O", 0.2336, 0.8691, 0.6388], ["Si", 0.0152, 0.2581, 0.6565], ["N", 0.7166, 0.167, 0.7786], ["Si", 0.5208, 0.5809, 0.9311], ["Si", 0.9912, 0.214, 0.8197], ["O", 0.2437, 0.0035, 0.7526], ["Si", 0.1388, 0.1518, 0.9432], ["Si", 0.6802, 0.6593, 0.7866], ["O", 0.0692, 0.5874, 0.833], ["O", 0.709, 0.3623, 0.6351], ["Sr", 0.3976, 0.8067, 0.675], ["O", 0.7555, 0.8216, 0.9662], ["O", 0.1703, 0.368, 0.6376], ["O", 0.999, 0.7079, 0.9568], ["O", 0.641, 0.0939, 0.9076], ["N", 0.7374, 0.4993, 0.9692], ["O", 0.6075, 0.5206, 0.9147], ["O", 0.3721, 0.0336, 0.6831], ["Si", 0.0018, 0.8197, 0.7975], ["O", 0.2966, 0.8424, 0.8376], ["O", 0.0988, 0.7701, 0.7804], ["Si", 0.0312, 0.0286, 0.6913], ["O", 0.7507, 0.8254, 0.8644], ["O", 0.299, 0.1341, 0.6376], ["O", 0.3469, 0.6423, 0.6348], ["O", 0.8517, 0.5231, 0.9153], ["O", 0.3013, 0.569, 0.7457], ["O", 0.301, 0.6516, 0.9592], ["Si", 0.7677, 0.1097, 0.9279], ["Si", 0.7658, 0.5913, 0.9002], ["N", 0.7443, 0.3471, 0.8244], ["N", 0.1813, 0.6245, 0.6934], ["Sr", 0.5604, 0.8917, 0.757], ["O", 0.5904, 0.7918, 0.7053], ["O", 0.3809, 0.5254, 0.6814], ["N", 0.8665, 0.4801, 0.6843], ["O", 0.9083, 0.2518, 0.9194], ["O", 0.8292, 0.1469, 0.8298], ["O", 0.5105, 0.3691, 0.8287], ["O", 0.5491, 0.0565, 0.8279], ["Si", 0.7216, 0.4239, 0.7058], ["O", 0.6437, 0.7394, 0.7642], ["Si", 0.2813, 0.6086, 0.9266], ["Si", 0.34, 0.0581, 0.9437], ["Si", 0.3839, 0.9855, 0.8191], ["O", 0.5702, 0.0146, 0.6347], ["O", 0.8382, 0.6333, 0.6378], ["Sr", 0.9914, 0.967, 0.8717], ["Sr", 0.5424, 0.8469, 0.8724], ["Si", 0.6545, 0.3828, 0.848], ["O", 0.0073, 0.3386, 0.6843], ["Si", 0.4691, 0.1583, 0.7054], ["N", 0.8685, 0.1753, 0.6352], ["N", 0.1016, 0.166, 0.8334], ["O", 0.11, 0.9532, 0.6761], ["O", 0.7094, 0.0292, 0.6803], ["O", 0.086, 0.1054, 0.7205]]}, "definitions": "The barrier for holes is the channel's valence edge less the insulator's, and that for electrons is the insulator's conduction edge less the channel's. By our own rule, the glass's valence edge passes over one filled level for every 20 anions, which in oxides usually puts it 0.2 to 0.7 eV under the highest, and with nitrogen can put it further. Its conduction edge passes over up to as many empty levels that are spread over fewer than ten atoms.", "run_times": ["r²SCAN and HSE06 on the channel's crystal (4 atoms): 11 s on 16 vCPUs (Intel Xeon).", "melt, quench and vibrations of the glass with PET-MAD, 6 runs (116 atoms): 1,119 to 1,646 s each on 4 vCPUs (AMD EPYC, Intel Xeon).", "r²SCAN relaxation of the glass in the DFT code, 6 runs (116 atoms): 174 to 798 s each on 16 vCPUs (Intel Xeon).", "levels of the glass in the DFT code, once with HSE06 and twice with dielectric-dependent PBE0, 6 runs (116 atoms): 270 to 473 s each on 16 vCPUs (AMD EPYC, Intel Xeon).", "melt and quench of the insulator on the channel with PET-MAD, 10 runs (295 atoms): 557 to 1,597 s each on 16 vCPUs (AMD EPYC, Intel Xeon).", "r²SCAN relaxation of the stack in the DFT code, 10 runs (385 atoms): 408 to 1,336 s each on 16 vCPUs (Intel Xeon)."]}